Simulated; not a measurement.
{"material": "amorphous Si₆₃Ba₃₇ oxynitride with 51% N", "family": "silicate glasses and oxynitrides", "design": {"base": "Si", "second": "Ba", "second_percent": 37, "third": null, "third_percent": 0, "fourth": null, "fourth_percent": 0, "nitrogen": 51}, "nominal_atomic_percent": {"Ba": 16.1, "N": 28.81, "O": 27.68, "Si": 27.41}, "method": "One cell of this glass, which learned potentials quenched from the melt and DFT then relaxed. One cell's values scatter about the glass's. Springs kept the hot anions from pairing. So fast a quench leaves more disorder than a real glass has, and the composition may really crystallise or unmix. VASP then calculated the cells in r²SCAN+rVV10 at one k-point, without spin. A cell counts as relaxed if no force is over 0.15 eV/Å. A learned potential proposes how the ions follow a strain or a field, and directions in which it slides are pinned. That can leave one cell's modulus a fifth too high. The moduli are Voigt's averages, an upper bound. Neighbours are counted within 1.32 times the cation's usual distance to its three nearest anions, and their means are over the cations. The mean bond length averages each kind of bond's median. The formation energy is from the elements' crystals and molecules, whose runs had their own cutoff and k-meshes, with no correction. The electrons' responses are plain r²SCAN's. The spectrum is of independent electrons on a finer mesh, with the empty bands raised by HSE06's shift. Tauc's line is fitted where α is 30,000 to 200,000 per cm, and no gap is given where it ends well below the cells' lowest transitions. The index is at 633 nm, from ε∞ in a finite field, with that spectrum's dispersion.", "check_against_measurements": {"summary": "Against measurements on dense films and bulk glasses of oxides and oxynitrides, this method's mean error, and its root-mean-square error in a change, were: density 1% low and 5% (45 cases); Young's modulus 18% low and 21% (29 cases); index 1% high and 3% (34 cases); dielectric constant κ 3% low and 37% (76 cases); Tauc gap 13% low and 23% (31 cases, and 1 with no value). Over amorphous materials of all sorts, they were 1% high and 2% for 50 bond lengths, and 1% high and 13% for 53 coordination numbers. No formation energy or thermal conductivity was compared.", "properties": {"density": {"bar": "met", "least_change_taken_as_resolved": "12%"}, "Young's modulus": {"bar": "missed, with an error in a change of 21% (23% among films), against a bar of 11% and 64% for predicting no change", "least_change_taken_as_resolved": "26%"}, "refractive index": {"bar": "missed, with an error in a change of 4.1% among films, against a bar of 3.5% and 19% for predicting no change", "least_change_taken_as_resolved": "7%"}, "dielectric constant κ": {"bar": "missed, with an error in a change of 37% (45% among films), against a bar of 15% and 90% for predicting no change", "least_change_taken_as_resolved": "45%"}, "Tauc gap": {"bar": "missed, with an error in a change of 23%, against a bar of 9% and 39% for predicting no change", "least_change_taken_as_resolved": "26%"}, "mean bond length": {"bar": "missed, with an error in a change of 2.7% among films, against a bar of 2% and 22% for predicting no change", "least_change_taken_as_resolved": "4%"}, "mean coordination number": {"bar": "missed, with an error in a change of 13% (15% among films), against a bar of 10% and 69% for predicting no change", "least_change_taken_as_resolved": "17%"}}}, "atoms_in_the_cell": {"Ba": 17, "N": 30, "O": 28, "Si": 28}, "density_g_per_cm3": 4.127, "youngs_modulus_gpa": 91.73, "mean_coordination": 5.311, "mean_bond_length_angstrom": 2.309, "formation_energy_ev_per_atom": -2.142, "static_dielectric_constant": 10.646, "refractive_index": 1.873, "tauc_gap_ev": 3.887, "bulk_modulus_gpa": 74.739, "shear_modulus_gpa": 35.405, "electronic_dielectric_constant": 3.4, "hse06_gap_between_levels_at_gamma_ev": 2.971, "failures": [], "structure_from_the_learned_potential": {"cubic_cell_side_angstrom": 11.721, "positions_angstrom": {"Ba": [[0.445, 2.365, 0.603], [7.076, 3.36, 10.746], [2.728, 3.556, 9.855], [5.699, 10.396, 11.287], [9.92, 9.483, 7.212], [3.06, 8.54, 2.889], [1.731, 1.317, 6.552], [10.962, 11.711, 10.064], [7.047, 7.318, 2.191], [3.132, 0.892, 2.901], [4.342, 6.841, 5.792], [2.878, 8.128, 9.765], [6.562, 3.606, 6.701], [7.479, 1.287, 2.861], [11.214, 9.106, 0.976], [0.008, 5.478, 6.575], [9.443, 4.646, 2.723]], "N": [[7.639, 8.159, 11.451], [1.819, 3.321, 4.89], [7.481, 5.827, 9.48], [5.425, 9.534, 6.783], [8.414, 1.463, 5.755], [5.847, 0.958, 6.763], [10.797, 1.916, 7.253], [10.824, 0.065, 4.832], [10.884, 3.103, 9.82], [3.765, 11.506, 8.086], [5.284, 1.712, 4.147], [8.35, 10.88, 10.47], [0.354, 7.899, 8.024], [10.626, 2.581, 4.424], [3.967, 3.678, 2.74], [2.371, 5.917, 3.978], [6.7, 11.122, 4.922], [0.529, 7.451, 10.82], [0.356, 4.241, 2.644], [10.072, 8.841, 9.825], [6.161, 0.701, 9.556], [11.371, 6.468, 4.152], [7.773, 11.002, 7.694], [4.508, 4.318, 5.125], [3.775, 11.26, 5.321], [7.134, 8.674, 9.085], [2.852, 8.969, 7.005], [7.641, 8.704, 6.18], [10.429, 5.908, 9.423], [5.146, 7.01, 10.561]], "O": [[9.089, 6.582, 7.227], [8.75, 1.533, 9.089], [9.011, 4.036, 8.071], [1.064, 11.46, 0.367], [10.058, 0.885, 2.111], [3.039, 2.653, 0.428], [5.666, 2.315, 1.035], [4.846, 4.599, 0.165], [0.807, 10.083, 3.375], [4.61, 6.947, 1.54], [9.572, 4.441, 0.092], [3.056, 10.727, 10.504], [6.717, 6.085, 6.113], [2.144, 9.028, 0.555], [2.762, 6.036, 11.487], [0.962, 6.664, 1.677], [10.38, 9.054, 4.565], [8.784, 6.884, 4.637], [9.642, 7.657, 2.381], [6.829, 3.835, 3.469], [0.702, 1.568, 3.084], [1.248, 10.462, 8.575], [5.69, 8.592, 4.093], [1.745, 1.148, 9.399], [4.447, 2.505, 8.438], [3.713, 10.914, 1.253], [0.461, 4.857, 11.346], [0.519, 9.993, 6.122]], "Si": [[7.733, 0.166, 9.252], [4.417, 6.222, 0.133], [5.292, 3.414, 3.871], [5.205, 0.465, 5.228], [0.524, 3.111, 3.859], [2.418, 10.587, 0.342], [4.367, 3.284, 1.131], [9.93, 2.654, 8.51], [11.569, 10.223, 4.62], [8.452, 9.155, 10.295], [7.387, 0.29, 6.315], [6.792, 7.254, 10.17], [2.464, 11.468, 9.173], [10.077, 1.546, 5.77], [8.895, 5.656, 8.642], [6.331, 9.481, 5.256], [10.143, 7.55, 3.897], [1.151, 6.295, 0.086], [7.971, 7.02, 6.06], [10.662, 4.6, 10.614], [3.065, 4.361, 4.178], [11.178, 7.548, 9.537], [10.879, 1.083, 3.448], [0.875, 5.809, 3.153], [3.882, 10.304, 6.759], [5.07, 1.012, 8.293], [6.895, 9.442, 7.638], [1.257, 9.189, 7.389]]}}, "structure_relaxed_by_dft": {"cubic_cell_side_angstrom": 11.708, "positions_angstrom": {"Ba": [[0.42, 2.348, 0.645], [7.054, 3.316, 10.751], [2.634, 3.545, 9.804], [5.704, 10.347, 11.33], [9.909, 9.51, 7.244], [3.034, 8.535, 2.914], [1.687, 1.233, 6.505], [10.985, 11.707, 10.016], [6.99, 7.158, 2.215], [3.145, 0.938, 2.882], [4.352, 6.862, 5.868], [2.861, 8.127, 9.733], [6.561, 3.614, 6.729], [7.418, 1.238, 2.827], [11.206, 9.047, 0.936], [11.7, 5.525, 6.483], [9.442, 4.601, 2.704]], "N": [[7.62, 8.081, 11.41], [1.868, 3.351, 4.953], [7.472, 5.765, 9.422], [5.421, 9.516, 6.751], [8.396, 1.496, 5.779], [5.831, 0.974, 6.777], [10.784, 1.764, 7.325], [10.752, 0.071, 4.81], [10.893, 3.064, 9.822], [3.762, 11.495, 8.072], [5.294, 1.76, 4.171], [8.364, 10.825, 10.455], [0.361, 7.876, 7.985], [10.665, 2.622, 4.547], [3.966, 3.706, 2.746], [2.368, 5.94, 3.988], [6.685, 11.139, 4.916], [0.559, 7.407, 10.769], [0.388, 4.228, 2.689], [10.067, 8.782, 9.806], [6.149, 0.657, 9.572], [11.353, 6.507, 4.081], [7.754, 10.989, 7.686], [4.541, 4.367, 5.118], [3.774, 11.266, 5.302], [7.153, 8.629, 9.042], [2.844, 8.972, 6.954], [7.654, 8.71, 6.148], [10.434, 5.867, 9.396], [5.122, 6.956, 10.44]], "O": [[9.101, 6.586, 7.213], [8.714, 1.532, 9.118], [9.051, 4.002, 8.021], [1.061, 11.448, 0.388], [10.005, 1.152, 2.153], [3.006, 2.712, 0.412], [5.615, 2.287, 1.052], [4.89, 4.616, 0.2], [0.758, 10.08, 3.35], [4.588, 7.02, 1.446], [9.552, 4.422, 0.077], [3.062, 10.721, 10.508], [6.722, 6.089, 6.122], [2.138, 9.005, 0.543], [2.772, 5.99, 11.423], [0.988, 6.638, 1.649], [10.33, 9.047, 4.592], [8.78, 6.84, 4.624], [9.564, 7.716, 2.366], [6.833, 3.864, 3.405], [0.715, 1.58, 3.159], [1.26, 10.43, 8.565], [5.698, 8.586, 4.059], [1.736, 1.137, 9.384], [4.469, 2.52, 8.505], [3.709, 10.885, 1.288], [0.455, 4.823, 11.343], [0.492, 10.022, 6.112]], "Si": [[7.72, 0.139, 9.257], [4.417, 6.217, 0.072], [5.306, 3.45, 3.863], [5.194, 0.495, 5.23], [0.559, 3.134, 3.935], [2.419, 10.569, 0.356], [4.343, 3.307, 1.13], [9.922, 2.613, 8.522], [11.509, 10.229, 4.603], [8.45, 9.095, 10.278], [7.37, 0.31, 6.321], [6.789, 7.197, 10.108], [2.474, 11.448, 9.163], [10.058, 1.528, 5.818], [8.909, 5.621, 8.607], [6.342, 9.485, 5.222], [10.1, 7.566, 3.87], [1.169, 6.257, 0.062], [7.977, 7.028, 6.046], [10.654, 4.569, 10.591], [3.083, 4.396, 4.197], [11.179, 7.507, 9.504], [10.849, 1.169, 3.499], [0.887, 5.816, 3.137], [3.884, 10.304, 6.732], [5.063, 1.011, 8.316], [6.888, 9.425, 7.611], [1.252, 9.181, 7.35]]}}, "run_times": ["melt and quench on the learned potential PET-MAD-S 1.6 (with VASP's single points, to correct its pressure), 6 runs (97 to 103 atoms): 4,763 to 7,228 s each on 4 vCPUs (AMD EPYC, Intel Xeon).", "r²SCAN+rVV10 relaxation in VASP, 6 runs (97 to 103 atoms): 322 to 1,821 s each on 16 vCPUs (AMD EPYC, Intel Xeon).", "r²SCAN response to a field in VASP, 4 runs (97 to 103 atoms): 1,159 to 1,853 s each on 16 vCPUs (AMD EPYC, Intel Xeon).", "r²SCAN+rVV10 force constants in VASP, 4 runs (97 to 103 atoms): 706 to 917 s each on 16 vCPUs (AMD EPYC).", "r²SCAN+rVV10 elastic constants in VASP, 6 runs (97 to 103 atoms): 616 to 1,495 s each on 16 vCPUs (AMD EPYC, Intel Xeon).", "HSE06 levels in VASP, 4 runs (97 to 103 atoms): 185 to 476 s each on 16 vCPUs (AMD EPYC, Intel Xeon).", "r²SCAN optical spectrum in VASP, 4 runs (97 to 103 atoms): 440 to 859 s each on 16 vCPUs (AMD EPYC, Intel Xeon)."]}